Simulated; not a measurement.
{"formula": "BiSb3Te6", "space_group": "Cm", "property": "point defect", "of": {"defect": "Te on Sb's site", "site": ["Sb", "2a", 0.4961, 0, 0.5022]}, "method": {"name": "HSE06 supercell at one k-point, with the atoms held where r²SCAN+rVV10 left them after a search in PBEsol, and corrected for its size", "program": "VASP 6.6.1, with our DFT code for the band gap and the permittivities, our DFT code for the step to the valence-band top, and pydefect 0.10.1 for the correction", "known_error": "This sort of defect wasn't checked systematically, but donors' levels deeper than 0.1 eV were 0.3 eV from measured ones on average, and anion vacancies' 0.5 eV. Any check of this hybrid's levels against measurement, here or in the notes, used r²SCAN's step from the supercell's highest filled level to the valence-band top. None was repeated with the hybrid's own step, which is used here. That step is calculated in our DFT code, and is taken to be the same in VASP. At its one k-point the perfect supercell has relaxed to a structure that differs by 0.06 Å (root mean square) from the crystal's own cell. The band edges are that cell's, and the supercell's may differ, so the levels' places in the gap are less sure."}, "notes": ["Only the nearest neighbours are listed, so longer bonds may be left out.", "The remaining notes are on the crystal's structure and ground state.", "The ground state's two gaps alone don't show whether spin–orbit coupling has inverted the bands.", "Without spin–orbit coupling, the gap in r²SCAN+rVV10 of a compound of Pb, Bi or Po can be far wider than the real one, as it is in PbTe and Bi₂Te₃.", "With spin–orbit coupling a gap in r²SCAN+rVV10 is usually too narrow, unless the bands are inverted, so it needn't be nearer the real one than the gap without."], "caution": "Some of these results are doubtful; see the notes after them.", "values": {"host_band_gap_eV": 0.52, "stable_charges": [1, 0, -1], "transition_levels": [{"charges": "+1/0", "above_valence_band_eV": 0.36, "below_conduction_band_eV": 0.15}, {"charges": "0/-1", "above_valence_band_eV": 0.38, "below_conduction_band_eV": 0.14}]}, "structure": {"cell": {"a": 20.88, "b": 4.313, "c": 7.473, "beta": 96.87}, "sites": [["Bi", "2a", 0, 0, 0], ["Sb", "2a", 0.1931, 0, 0.3981], ["Sb", "2a", 0.4961, 0, 0.5022], ["Sb", "2a", 0.6881, 0, 0.8981], ["Te", "2a", 0.095, 0, 0.6962], ["Te", "2a", 0.2715, 0, 0.0896], ["Te", "2a", 0.4147, 0, 0.7988], ["Te", "2a", 0.5965, 0, 0.2028], ["Te", "2a", 0.7718, 0, 0.5937], ["Te", "2a", 0.9153, 0, 0.3132]], "relaxed_in": "r²SCAN+rVV10", "starting_structure": "a calculated one from the Alexandria database"}, "ground_state": {"method": "r²SCAN+rVV10", "program": "our DFT code", "energy_above_hull_meV_per_atom": 0, "magnetic_order": "none"}, "notes_on_the_results": {"notes": ["Charges from +1 to −3 were calculated, in a supercell of 50 atoms whose images lie 11.4 Å apart. There, at one mean-value k-point, away from Γ, VASP relaxed 21 defect structures with PBEsol, and then, with r²SCAN+rVV10, the best at each charge that the defect held. A relaxation stops, often at its first step in the second functional, once it is predicted to gain under 4 meV more in the first or 8 meV in the second, and that gain is counted. One that runs out of steps may have up to 50 meV left. The size correction (after Kumagai and Oba) uses a static permittivity of 24 to 196 by axis, from our DFT code's perturbation theory with r²SCAN. That functional gives this crystal a direct gap of only 0.38 eV, so the permittivity is a rough one, from a coarse k-mesh that avoids the points of high symmetry. Of three sites it is on the one that is lowest at a charge of +1, by 0.00 and 0.01 eV in PBEsol. Its other charges were started only there, and on another site its levels may differ.", "VASP then ran HSE06 on five of the defect's structures and on the perfect cell, with the atoms held. Those are the states that were stable in r²SCAN or might become so, and the hybrid hasn't tested any other charge. The valence-band top is the perfect cell's highest level, moved by HSE06's own step from its k-point to the true top, and the gap of 0.5 eV is HSE06's by our DFT code. These values leave out spin–orbit coupling, which narrows the ground state's gap by 0.29 eV. The step from the perfect cell's highest filled level to the valence-band top is 0.43 eV, by two HSE06 runs in our DFT code on r²SCAN+rVV10's structures: the perfect supercell at its one k-point, and the crystal's own cell on a k-mesh. Having only one k-point shifts that level, usually downwards through the exact exchange, and counting the step from it cancels that error.", "As the Fermi level rises through the gap, the defect's charge goes from +1 to 0, then −1. (+1/0) lies 0.36 eV above the valence-band top and 0.15 eV below the conduction-band bottom. (0/−1) lies 0.38 eV above the valence-band top and 0.14 eV below the conduction-band bottom.", "Counting from the valence-band top, the study from r²SCAN+rVV10's energies, in the same gap, has (+1/0) at 0.39 eV; (0/−1) at 0.45 eV.", "At a charge of +1, it has 6 Te at 3.01 to 3.28 Å, where Sb had 6 Te at 2.95 to 3.24 Å. At a charge of 0, with one unpaired electron and 60% of the atoms' spin on two Te, it has 6 Te at 2.98 to 3.40 Å, where Sb had 6 Te at 2.95 to 3.24 Å. At a charge of −1, it has 5 Te at 2.88 to 3.42 Å, where Sb had 6 Te at 2.95 to 3.24 Å (of which 1 Te is now 3.64 Å away).", "The charge 0 is stable by only 0.01 eV, which is within this method's error, so it may not be stable at all."]}, "run_times": {"this_property": ["Our DFT code, r²SCAN single point, 2 runs (10 atoms): 8 s (36 k-points) and 26 s (135 k-points) on 4 vCPUs (AMD EPYC).", "Our DFT code, r²SCAN single point with band energies (10 atoms, 80 k-points, bands at 130 k-points): 25 s on 16 vCPUs (AMD EPYC).", "Our DFT code, r²SCAN single point with band energies, 3 runs (10 atoms): from 19 s (64 k-points, bands at 4 k-points) to 23 s (80 k-points, bands at 5 k-points) on 4 vCPUs (AMD EPYC), summing to 63 s.", "Our DFT code, HSE06 single point with band energies (10 atoms, 64 k-points, bands at 6 k-points): 6.8 min on 16 vCPUs (AMD EPYC).", "Our DFT code, r²SCAN DFPT permittivity and Born charges with their ground state (10 atoms, 25 k-points): 2.1 min on 16 vCPUs (AMD EPYC).", "Our DFT code, r²SCAN DFPT Γ-point phonons with their ground state (10 atoms, 25 k-points): 9.8 min on 16 vCPUs (AMD EPYC).", "pydefect, finite-size charge corrections, 26 runs: 2 to 4 s each on 4 vCPUs, summing to 69 s.", "Our DFT code, HSE06 single point of the perfect supercell for the step to the valence-band top (50 atoms, 1 k-point): 17 s on 16 vCPUs (Intel Xeon).", "Our DFT code, HSE06 single point with band edges for the step to the valence-band top (10 atoms, 72 k-points): 25 s on 16 vCPUs (Intel Xeon).", "Its runs, timed or not, include those on the perfect crystal, and the semilocal search for the defect's structures."]}}